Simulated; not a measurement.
{"material": "Zr₃Au on AlGaN₂(0001)", "family": "contacts to nitride semiconductors", "design": {"semiconductor": "AlGaN2", "face": "(0001)", "contact": "Zr3Au"}, "name": "Zr₃Au on AlGaN₂(0001)", "semiconductor": "AlGaN2", "semiconductor_face": "(0001)", "contact": "Zr3Au", "contact_structure": "relaxed from COD 1510331", "contact_space_group": "Pm-3n", "spin": "none, so any magnetic order is left out", "terminating_element": null, "segregated_element": null, "method": "Periodic cells of alternating semiconductor and contact, each with two interfaces and its own orientation of the contact, which takes the strain. The learned potential PET-MAD chose each cell's endings and arrangement. Our DFT code then relaxed all but the semiconductor's middle in r²SCAN (PAW, 480 eV). A barrier joins r²SCAN's Fermi level to the bulk's HSE06 band edges through the electrostatic potential in that middle, with spin–orbit coupling in the valence edge. It is the named face's, and the interface energy is the mean of that face's and the opposite one's. The interface energy is against the bulk semiconductor and the strained contact, whose strain energy is the learned potential's, at the chemical potentials given, which are in the middle of any range that is left free, and against the pure element for any added atoms. That with no reservoir has each cell at the potentials that favour it least, of those that the two crystals allow with the difference between the two mixed elements held as given. A relaxation has settled once its forces are under 0.12 eV/Å and the next step promises under 0.03 eV, or once they are under 0.35 eV/Å and two steps have gained under 0.03 eV.", "check_against_measurements": {"summary": "This method failed its comparison with measurements on such contacts. Against published electron barriers of 13 contacts on GaN and AlN, it was 1.16 eV off (root mean square), though studies of n-type and p-type layers differ by more than that among themselves. Within one study, the difference between two contacts was 1.00 eV off, which is worse than the 0.42 eV of predicting none. AlGaN₂, BN, most compounds and interface energies are unchecked. That comparison came before the search was made to favour stoichiometric faces, and a rerun of most of its cases was still worse than predicting none. The calculated gaps of GaN and AlN are 3.15 and 5.61 eV, against a measured 3.43 (Liu et al., MRS Proceedings) and 6.02 (Physical Review B 82, 075208, 2010). So these values are this method's, and aren't known to be a real contact's.", "properties": {}}, "notes": ["across this face the ordered alloy is a stack of pure planes, and each face is tried with only three of its four endings, so which parent compound's layer the contact meets, and a surplus of up to a plane, needn't be a preference", "on this polar face the barrier is rough, as the potential's slope in the semiconductor's middle is followed in a straight line to the face", "every interface is clean and at 0 K; the search lets the outer 3 to 4 Å of each crystal mix, which for a reactive metal can take up most or all of the contact, as that may be only 11 Å thick", "the search is short and can miss the lowest arrangement, and the barriers have no image lowering or band bending", "the k-mesh is shifted to leave out the zone's centre, so states at a band's very edge aren't sampled; a negative barrier means that the Fermi level lies in the band, and its size is rough", "VASP supplied the band edges' small steps from the k-mesh to the true extrema, and the spin–orbit shift", "the two mixed elements' chemical potentials differ as the energies of formation of AlN and GaN do, or as nearly as the contact allows", "in choosing the cells, any more or less N than a stoichiometric face has was priced at whichever end of the semiconductor's range of chemical potentials favours it least", "AlGaN₂ is an ordered crystal, which stands for the alloy with equal parts", "the search could add or remove outer atoms, so the element that meets the contact needn't be the one that usually ends this face"], "caution": "Some of these results are doubtful; see the notes after them.", "electron_barrier_eV": 0.49, "hole_barrier_eV": 3.69, "hse06_band_gap_eV": 4.18, "interface_energy_J_per_m2": -0.32, "interface_energy_with_no_reservoir_J_per_m2": 0.54, "values_are": "means over the cells", "cells_without_a_result": 0, "barrier_standard_error_eV": 0.27, "barrier_standard_error_is": "from the 0.27 eV by which such a contact's cells usually scatter", "chemical_potentials_against_the_elements_eV": {"Al": -2.6, "Ga": -0.65, "N": -0.65, "Zr": -0.26, "Au": -0.77}, "cells": [{"contact_face": "(210)", "contact_strains_percent": [2.1, -1.1], "area_angstrom2": 68.5, "formula": "Al32Au9Ga31N72Zr33", "electron_barrier_eV": 0.49, "hole_barrier_eV": 3.69, "interface_energy_J_per_m2": -0.32, "rough_electron_barrier_at_the_opposite_face_eV": 0.76, "k_mesh": [6, 2, 1], "largest_force_eV_per_angstrom": 0.149, "relaxation_settled": true, "thickest_mixed_layer_angstrom": 1.8, "contact_atoms": 42, "contact_atoms_over_3.6_angstrom_from_the_semiconductors": 22, "structure_from_the_learned_potential": {"lattice_angstrom": [[0.0, 5.448, 0.0], [-12.582, 0.0, 0.0], [0.891, -1.765, 33.886]], "species": ["Zr", "Zr", "Zr", "Zr", "Au", "Zr", "Au", "Au", "Zr", "Zr", "Zr", "Zr", "Zr", "Zr", "N", "N", "N", "N", "N", "N", "N", "N", "Zr", "Ga", "Ga", "Ga", "Ga", "Ga", "Ga", "Ga", "N", "N", "N", "N", "N", "N", "N", "N", "Al", "Al", "Al", "Al", "Al", "Al", "Al", "Al", "N", "N", "N", "N", "N", "N", "N", "N", "Ga", "Ga", "Ga", "Ga", "Ga", "Ga", "Ga", "Ga", "N", "N", "N", "N", "N", "N", "N", "N", "Al", "Al", "Al", "Al", "Al", "Al", "Al", "Al", "N", "N", "N", "N", "N", "N", "N", "N", "Ga", "Ga", "Ga", "Ga", "Ga", "Ga", "Ga", "Ga", "N", "N", "N", "N", "N", "N", "N", "N", "Al", "Al", "Al", "Al", "Al", "Al", "Al", "Al", "N", "N", "N", "N", "N", "N", "N", "N", "Ga", "Ga", "Ga", "Ga", "Ga", "Ga", "Ga", "Ga", "Al", "Al", "N", "N", "N", "N", "N", "N", "N", "Al", "Al", "Al", "Al", "Al", "N", "Al", "Zr", "N", "N", "N", "N", "Zr", "N", "N", "Zr", "N", "Zr", "Zr", "Zr", "N", "Zr", "Zr", "Zr", "Au", "Au", "Zr", "Zr", "Zr", "Au", "Zr", "Zr", "Au", "Zr", "Zr", "Zr", "Au", "Zr", "Zr", "Zr", "Au", "Zr"], "cartesian_positions_angstrom": [[-6.504, 5.116, -14.995], [-6.448, 2.419, -14.99], [-3.392, 1.05, -15.057], [-9.651, 1.075, -14.915], [-0.219, 1.09, -14.953], [-11.515, 3.811, -14.371], [-3.973, 3.808, -13.913], [-7.732, 1.043, -12.88], [-1.664, 2.558, -12.8], [-9.222, 3.752, -12.557], [-1.516, 5.298, -12.561], [-11.01, 1.035, -12.446], [-4.623, 0.946, -12.348], [-6.246, 3.714, -12.089], [-10.81, 2.72, -10.756], [-9.475, 5.422, -10.69], [-0.035, 5.382, -10.658], [-3.142, 0.074, -10.644], [-7.804, 2.814, -10.592], [-4.804, 2.673, -10.588], [-6.191, 5.399, -10.566], [-1.716, 2.854, -10.594], [-12.579, 1.889, -9.989], [-11.0, 4.507, -9.946], [-9.322, 1.799, -9.926], [-3.198, 1.854, -9.855], [-7.888, 4.607, -9.843], [-4.619, 4.506, -9.819], [-6.32, 1.759, -9.82], [-1.646, 4.594, -9.796], [-11.018, 4.525, -7.976], [-9.425, 1.808, -7.968], [-7.867, 4.554, -7.922], [-3.15, 1.823, -7.914], [-4.698, 4.531, -7.899], [-6.3, 1.804, -7.901], [-1.578, 4.554, -7.889], [-12.58, 1.821, -7.881], [-9.444, 0.001, -7.333], [-7.868, 2.725, -7.32], [-6.289, 5.441, -7.304], [-10.986, 2.725, -7.311], [-4.725, 2.719, -7.296], [-12.569, 5.441, -7.3], [-1.585, 2.727, -7.279], [-3.152, 0.014, -7.28], [-9.443, 0.002, -5.46], [-11.0, 2.728, -5.446], [-6.293, 5.444, -5.439], [-7.869, 2.726, -5.451], [-3.147, 5.454, -5.425], [-4.723, 2.724, -5.434], [0.006, -0.005, -5.438], [-1.577, 2.727, -5.424], [-11.004, 4.54, -4.747], [-12.576, 1.817, -4.754], [-7.869, 4.54, -4.754], [-9.433, 1.814, -4.751], [-4.722, 4.54, -4.743], [-6.297, 1.816, -4.75], [-1.572, 4.545, -4.741], [-3.151, 1.821, -4.737], [-11.009, 4.54, -2.798], [-12.582, 1.816, -2.798], [-7.864, 4.54, -2.798], [-9.436, 1.816, -2.798], [-4.718, 4.54, -2.798], [-6.291, 1.816, -2.798], [-1.573, 4.54, -2.798], [-3.145, 1.816, -2.798], [-9.436, 0.0, -2.226], [-11.009, 2.724, -2.226], [-6.291, 5.448, -2.226], [-7.864, 2.724, -2.226], [-3.145, 5.448, -2.226], [-4.718, 2.724, -2.226], [0.0, 0.0, -2.226], [-1.573, 2.724, -2.226], [-9.436, 0.0, -0.334], [-11.009, 2.724, -0.334], [-6.291, 5.448, -0.334], [-7.864, 2.724, -0.334], [-3.145, 5.448, -0.334], [-4.718, 2.724, -0.334], [0.0, 0.0, -0.334], [-1.573, 2.724, -0.334], [-11.009, 4.54, 0.334], [-12.582, 1.816, 0.334], [-7.864, 4.54, 0.334], [-9.436, 1.816, 0.334], [-4.718, 4.54, 0.334], [-6.291, 1.816, 0.334], [-1.573, 4.54, 0.334], [-3.145, 1.816, 0.334], [-11.009, 4.54, 2.3], [-12.582, 1.816, 2.3], [-7.864, 4.54, 2.3], [-9.436, 1.816, 2.3], [-4.718, 4.54, 2.3], [-6.291, 1.816, 2.3], [-1.573, 4.54, 2.3], [-3.145, 1.816, 2.3], [-9.436, 0.0, 2.872], [-11.009, 2.724, 2.872], [-6.291, 5.448, 2.872], [-7.864, 2.724, 2.872], [-3.145, 5.448, 2.872], [-4.718, 2.724, 2.872], [0.0, 0.0, 2.872], [-1.573, 2.724, 2.872], [-9.412, -0.012, 4.751], [-11.018, 2.735, 4.991], [-6.298, 5.457, 4.789], [-7.833, 2.728, 4.784], [-3.126, 5.45, 4.78], [-4.718, 2.716, 4.793], [-0.037, -0.012, 4.764], [-1.6, 2.736, 4.78], [-11.014, 4.687, 5.377], [-12.708, 1.761, 5.384], [-7.844, 4.532, 5.428], [-9.331, 1.764, 5.362], [-4.707, 4.546, 5.391], [-6.267, 1.812, 5.453], [-1.599, 4.523, 5.471], [-3.156, 1.805, 5.444], [-11.02, 2.76, 7.048], [-9.417, 5.41, 8.051], [-4.698, 4.553, 7.333], [-7.897, 4.528, 7.395], [-11.008, 4.568, 7.41], [-9.489, 1.777, 7.405], [-3.096, 1.81, 7.424], [-12.542, 1.779, 7.453], [-6.313, 1.817, 7.497], [-6.275, 5.379, 7.93], [-4.666, 2.767, 7.911], [-7.947, 2.732, 7.976], [-3.157, -0.014, 7.997], [-12.602, 5.392, 8.075], [-1.553, 4.514, 7.459], [-1.527, 2.704, 8.074], [-11.029, 1.701, 9.72], [-6.297, 5.296, 9.786], [-4.645, 2.877, 9.762], [-8.151, 2.746, 9.827], [-3.161, -0.034, 9.865], [-6.332, 1.83, 10.309], [-1.345, 2.716, 9.945], [-12.403, 0.178, 10.031], [-1.508, 4.583, 10.887], [-9.578, 0.23, 10.004], [-3.126, 1.868, 10.745], [-7.964, 4.556, 10.844], [-4.719, 4.563, 11.098], [-10.971, 2.46, 11.624], [-10.959, 4.589, 11.527], [-0.54, 1.841, 11.994], [-8.857, 1.797, 11.819], [-5.638, 1.99, 12.93], [-0.286, 4.764, 13.599], [-10.942, 1.96, 13.768], [-3.072, 3.345, 13.737], [-6.428, 4.727, 13.749], [-9.328, 4.779, 13.897], [-3.14, 0.626, 13.833], [-8.183, 2.058, 14.827], [-0.727, 2.03, 15.186], [-5.588, 2.033, 15.842], [-10.572, 3.448, 16.486], [-10.57, 0.663, 16.578], [-4.314, 4.743, 16.343], [-1.111, 4.763, 16.292], [-7.408, 4.758, 16.461], [-3.094, 2.033, 16.992], [-8.126, 2.034, 17.815], [-0.569, 2.096, 18.15]]}, "structure_relaxed_in_r2scan": {"lattice_angstrom": [[0.0, 5.448, 0.0], [-12.582, 0.0, 0.0], [0.905, -1.669, 33.89]], "species": ["Zr", "Zr", "Zr", "Zr", "Au", "Zr", "Au", "Au", "Zr", "Zr", "Zr", "Zr", "Zr", "Zr", "N", "N", "N", "N", "N", "N", "N", "N", "Zr", "Ga", "Ga", "Ga", "Ga", "Ga", "Ga", "Ga", "N", "N", "N", "N", "N", "N", "N", "N", "Al", "Al", "Al", "Al", "Al", "Al", "Al", "Al", "N", "N", "N", "N", "N", "N", "N", "N", "Ga", "Ga", "Ga", "Ga", "Ga", "Ga", "Ga", "Ga", "N", "N", "N", "N", "N", "N", "N", "N", "Al", "Al", "Al", "Al", "Al", "Al", "Al", "Al", "N", "N", "N", "N", "N", "N", "N", "N", "Ga", "Ga", "Ga", "Ga", "Ga", "Ga", "Ga", "Ga", "N", "N", "N", "N", "N", "N", "N", "N", "Al", "Al", "Al", "Al", "Al", "Al", "Al", "Al", "N", "N", "N", "N", "N", "N", "N", "N", "Ga", "Ga", "Ga", "Ga", "Ga", "Ga", "Ga", "Ga", "Al", "Al", "N", "N", "N", "N", "N", "N", "N", "Al", "Al", "Al", "Al", "Al", "N", "Al", "Zr", "N", "N", "N", "N", "Zr", "N", "N", "Zr", "N", "Zr", "Zr", "Zr", "N", "Zr", "Zr", "Zr", "Au", "Au", "Zr", "Zr", "Zr", "Au", "Zr", "Zr", "Au", "Zr", "Zr", "Zr", "Au", "Zr", "Zr", "Zr", "Au", "Zr"], "cartesian_positions_angstrom": [[-6.56, 5.127, -15.029], [-6.508, 2.401, -15.041], [-3.42, 1.032, -15.048], [-9.761, 1.08, -14.965], [-0.286, 1.082, -15.006], [-11.597, 3.811, -14.323], [-4.016, 3.807, -13.957], [-7.797, 1.049, -12.933], [-1.77, 2.584, -12.726], [-9.2, 3.778, -12.644], [-1.532, 5.309, -12.589], [-11.058, 0.979, -12.459], [-4.761, 0.946, -12.368], [-6.222, 3.689, -12.167], [-10.787, 2.72, -10.763], [-9.469, 5.42, -10.638], [-0.033, 5.338, -10.655], [-3.14, 0.077, -10.575], [-7.799, 2.814, -10.534], [-4.806, 2.691, -10.532], [-6.182, 5.409, -10.516], [-1.733, 2.84, -10.534], [-12.559, 1.866, -10.078], [-10.992, 4.48, -9.962], [-9.32, 1.798, -9.949], [-3.216, 1.846, -9.843], [-7.868, 4.604, -9.858], [-4.622, 4.505, -9.824], [-6.324, 1.776, -9.818], [-1.638, 4.589, -9.8], [-11.016, 4.525, -7.946], [-9.427, 1.809, -7.939], [-7.864, 4.556, -7.89], [-3.155, 1.823, -7.87], [-4.698, 4.531, -7.859], [-6.298, 1.806, -7.859], [-1.574, 4.554, -7.864], [-12.582, 1.819, -7.892], [-9.444, 0.002, -7.347], [-7.872, 2.726, -7.332], [-6.287, 5.441, -7.309], [-10.994, 2.721, -7.337], [-4.725, 2.72, -7.296], [-12.567, 5.448, -7.324], [-1.576, 2.724, -7.307], [-3.148, 0.012, -7.287], [-9.443, 0.001, -5.441], [-11.003, 2.725, -5.437], [-6.291, 5.444, -5.415], [-7.87, 2.726, -5.43], [-3.143, 5.451, -5.402], [-4.722, 2.722, -5.406], [0.007, -0.002, -5.427], [-1.572, 2.726, -5.416], [-11.004, 4.538, -4.764], [-12.576, 1.816, -4.768], [-7.87, 4.54, -4.767], [-9.436, 1.813, -4.766], [-4.72, 4.54, -4.754], [-6.299, 1.815, -4.762], [-1.567, 4.542, -4.758], [-3.146, 1.82, -4.752], [-11.009, 4.54, -2.798], [-12.582, 1.816, -2.798], [-7.864, 4.54, -2.798], [-9.436, 1.816, -2.798], [-4.718, 4.54, -2.798], [-6.291, 1.816, -2.798], [-1.573, 4.54, -2.798], [-3.145, 1.816, -2.798], [-9.436, 0.0, -2.226], [-11.009, 2.724, -2.226], [-6.291, 5.448, -2.226], [-7.864, 2.724, -2.226], [-3.145, 5.448, -2.226], [-4.718, 2.724, -2.226], [0.0, 0.0, -2.226], [-1.573, 2.724, -2.226], [-9.436, 0.0, -0.334], [-11.009, 2.724, -0.334], [-6.291, 5.448, -0.334], [-7.864, 2.724, -0.334], [-3.145, 5.448, -0.334], [-4.718, 2.724, -0.334], [0.0, 0.0, -0.334], [-1.573, 2.724, -0.334], [-11.009, 4.54, 0.334], [-12.582, 1.816, 0.334], [-7.864, 4.54, 0.334], [-9.436, 1.816, 0.334], [-4.718, 4.54, 0.334], [-6.291, 1.816, 0.334], [-1.573, 4.54, 0.334], [-3.145, 1.816, 0.334], [-11.009, 4.54, 2.3], [-12.582, 1.816, 2.3], [-7.864, 4.54, 2.3], [-9.436, 1.816, 2.3], [-4.718, 4.54, 2.3], [-6.291, 1.816, 2.3], [-1.573, 4.54, 2.3], [-3.145, 1.816, 2.3], [-9.436, 0.0, 2.872], [-11.009, 2.724, 2.872], [-6.291, 5.448, 2.872], [-7.864, 2.724, 2.872], [-3.145, 5.448, 2.872], [-4.718, 2.724, 2.872], [0.0, 0.0, 2.872], [-1.573, 2.724, 2.872], [-9.424, 0.004, 4.736], [-11.016, 2.734, 4.795], [-6.298, 5.453, 4.773], [-7.86, 2.716, 4.772], [-3.126, 5.448, 4.764], [-4.717, 2.704, 4.78], [-0.023, 0.002, 4.752], [-1.571, 2.725, 4.77], [-11.012, 4.602, 5.37], [-12.608, 1.798, 5.433], [-7.872, 4.533, 5.423], [-9.426, 1.798, 5.411], [-4.704, 4.541, 5.394], [-6.294, 1.814, 5.469], [-1.574, 4.526, 5.467], [-3.127, 1.807, 5.458], [-11.018, 2.886, 7.65], [-9.407, 5.438, 8.052], [-4.696, 4.541, 7.316], [-7.898, 4.524, 7.366], [-11.004, 4.67, 7.309], [-9.478, 1.803, 7.381], [-3.098, 1.802, 7.424], [-12.562, 1.801, 7.419], [-6.315, 1.808, 7.493], [-6.283, 5.351, 7.928], [-4.665, 2.757, 7.931], [-7.965, 2.739, 8.015], [-3.152, -0.029, 8.008], [-12.602, 5.42, 8.05], [-1.558, 4.511, 7.438], [-1.517, 2.704, 8.106], [-11.025, 1.594, 9.878], [-6.307, 5.223, 9.763], [-4.646, 2.85, 9.764], [-8.155, 2.711, 9.87], [-3.158, -0.067, 9.866], [-6.325, 1.753, 10.276], [-1.353, 2.675, 9.984], [-12.443, 0.04, 9.977], [-1.498, 4.554, 10.877], [-9.502, 0.113, 10.0], [-3.141, 1.822, 10.731], [-7.911, 4.51, 10.906], [-4.714, 4.535, 11.131], [-10.985, 2.483, 11.662], [-10.948, 4.557, 11.471], [-0.587, 1.821, 12.155], [-8.793, 1.712, 11.875], [-5.647, 2.054, 12.911], [-0.237, 4.702, 13.609], [-10.898, 1.831, 13.73], [-3.08, 3.392, 13.784], [-6.254, 4.78, 13.856], [-9.248, 4.754, 13.882], [-3.194, 0.675, 13.864], [-8.17, 2.094, 14.784], [-0.7, 2.097, 15.236], [-5.628, 2.1, 15.879], [-10.637, 3.523, 16.373], [-10.664, 0.745, 16.615], [-4.344, 4.821, 16.354], [-1.167, 4.847, 16.262], [-7.497, 4.804, 16.468], [-3.108, 2.121, 16.959], [-8.178, 2.109, 17.759], [-0.588, 2.165, 18.208]]}}], "notes_on_the_results": {"notes": ["in cell 1 the two interfaces together hold much more N than the semiconductor's formula gives, as the search could add and remove atoms; a real contact with less N to draw on could have another barrier", "in its cell the two crystals have mixed, so the interface isn't abrupt: the barrier there is that of the mixed layer found, and not of the contact's own crystal and face, and the interface energy includes the heat of that reaction, as far as this thin cell and short search let it go", "the search could add or remove atoms at the chemical potentials given, as if from a reservoir, and the interface energy includes what that gained; had the two crystals been their only source, with pure elements left over or the alloy's proportions shifted, the same cells would give 0.54 J/m², or less if those elements reacted in turn"]}, "run_times": ["structure search with the learned potential PET-MAD, 3 runs (151 to 177 atoms): 815 to 1,058 s each on 16 vCPUs (AMD EPYC).", "r²SCAN relaxation in our DFT code (177 atoms): 969 s on 16 vCPUs (AMD EPYC).", "r²SCAN single point in our DFT code (177 atoms): 740 s on 16 vCPUs (AMD EPYC)."]}